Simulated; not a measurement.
{"series": "surface segregation, as the strain changes (dopant: Al; crystal: Si; face: (001)-2×1; cover: H)", "what_changes": "the strain", "about": "These values are gathered from the members' own records, and the series may have further members that aren't given here. A pair of members is compared in the methods that have both. The methods disagree on it if two put it in opposite orders, each by more than any stated margin, and it's otherwise too close to tell if one is within that margin. Signs are counted likewise. A percentage is null where the mean size is within the margin. Agreement between methods doesn't show that they're right.", "quantities": [{"quantity": "the segregation energy from a deep layer to the lowest site in the outermost layer of the atoms that it replaces, with any cover left in place, in eV", "methods_and_checks": ["Plane-wave PAW DFT on slabs in VASP 6.6.1, with no zero-point terms. The structures were relaxed with r²SCAN+rVV10, and any other method is a single point on those. This sort of step missed our check against measurements. Against 6 measured segregation enthalpies on Si(001) and Ge(001), r²SCAN+rVV10 was off by 0.29 eV on average (53% of their mean size), and too low in 4. On the same structures the error was 0.30 eV (53%) in HSE06-D3(BJ), 0.26 eV (47%) in rev-vdW-DF2, 0.28 eV (51%) in RPBE. Of 9 differences over 0.3 eV between those cases, r²SCAN+rVV10 had the right sign in 8, and was off by 0.39 eV (72%) on average. The references are all one laboratory's, from growth that may not have reached equilibrium, and no compound was checked. These checks, and any counts of repeated searches, are from calculations in our DFT code, another code. On our DFT code's structures for 81 cases, VASP's barriers and energies differed from that code's by a mean 0.016 eV in r²SCAN+rVV10 (1.4% of their mean size), by 0.009 eV or less in HSE06-D3(BJ) and RPBE (under 1%), and by 0.031 eV in rev-vdW-DF2 (3%). In the 38 quickest of 64 cases that were repeated whole, r²SCAN+rVV10's values differed by a median 0.013 eV (1%). But three of those searches ended with another path or site, and had values up to fourfold, or 1.5 eV, apart. RPBE has no dispersion term, so can put a state that dispersion binds, as it does a large adsorbed molecule, far too high. The methods' agreement is therefore also counted without it. "], "members": [{"member": "strained by −3.0% in its plane", "r²SCAN+rVV10": -0.25, "HSE06-D3(BJ)": -0.3, "rev-vdW-DF2": -0.27, "RPBE": -0.24}, {"member": "strained by −1.5% in its plane", "r²SCAN+rVV10": -0.16, "HSE06-D3(BJ)": -0.21, "rev-vdW-DF2": -0.19, "RPBE": -0.18}, {"member": "none", "note": "Its own record lists a doubt.", "r²SCAN+rVV10": -0.04, "HSE06-D3(BJ)": -0.06, "rev-vdW-DF2": -0.09, "RPBE": -0.1}, {"member": "strained by +1.5% in its plane", "note": "Its own record lists a doubt.", "r²SCAN+rVV10": 0.09, "rev-vdW-DF2": 0.03, "RPBE": 0.05}], "agreement": {"margin": 0.03, "all methods but RPBE": {"on_each_member's_sign": {"agree": 3, "disagree": 0, "too_close_to_tell": 1}, "on_each_pair's_order": {"agree": 6, "disagree": 0}}, "all methods": {"on_each_member's_sign": {"agree": 3, "disagree": 0, "too_close_to_tell": 1}, "on_each_pair's_order": {"agree": 6, "disagree": 0}}, "rev-vdW-DF2 against r²SCAN+rVV10": {"on_each_member's_sign": {"agree": 3, "disagree": 0, "too_close_to_tell": 1}, "on_each_pair's_order": {"agree": 6, "disagree": 0}, "mean_difference": -0.04, "mean_absolute_difference_as_percent_of_the_mean_size": 29.6, "mean_absolute_difference_in_changes_between_members_as_percent_of_their_mean_size": 12.3}, "HSE06-D3(BJ) against r²SCAN+rVV10": {"on_each_member's_sign": {"agree": 3, "disagree": 0}, "on_each_pair's_order": {"agree": 3, "disagree": 0}, "mean_difference": -0.04, "mean_absolute_difference_as_percent_of_the_mean_size": 26.7, "mean_absolute_difference_in_changes_between_members_as_percent_of_their_mean_size": 14.3}, "RPBE against r²SCAN+rVV10": {"on_each_member's_sign": {"agree": 4, "disagree": 0}, "on_each_pair's_order": {"agree": 6, "disagree": 0}, "mean_difference": -0.0275, "mean_absolute_difference_as_percent_of_the_mean_size": 24.1, "mean_absolute_difference_in_changes_between_members_as_percent_of_their_mean_size": 20.2}}}, {"quantity": "the segregation energy from a deep layer to the lowest site in the second outermost layer of the atoms that it replaces, with any cover left in place, in eV", "methods_and_checks": ["Plane-wave PAW DFT on slabs in VASP 6.6.1, with no zero-point terms. The structures were relaxed with r²SCAN+rVV10, and any other method is a single point on those. This sort of step missed our check against measurements. Against 6 measured segregation enthalpies on Si(001) and Ge(001), r²SCAN+rVV10 was off by 0.29 eV on average (53% of their mean size), and too low in 4. On the same structures the error was 0.30 eV (53%) in HSE06-D3(BJ), 0.26 eV (47%) in rev-vdW-DF2, 0.28 eV (51%) in RPBE. Of 9 differences over 0.3 eV between those cases, r²SCAN+rVV10 had the right sign in 8, and was off by 0.39 eV (72%) on average. The references are all one laboratory's, from growth that may not have reached equilibrium, and no compound was checked. These checks, and any counts of repeated searches, are from calculations in our DFT code, another code. On our DFT code's structures for 81 cases, VASP's barriers and energies differed from that code's by a mean 0.016 eV in r²SCAN+rVV10 (1.4% of their mean size), by 0.009 eV or less in HSE06-D3(BJ) and RPBE (under 1%), and by 0.031 eV in rev-vdW-DF2 (3%). In the 38 quickest of 64 cases that were repeated whole, r²SCAN+rVV10's values differed by a median 0.013 eV (1%). But three of those searches ended with another path or site, and had values up to fourfold, or 1.5 eV, apart. RPBE has no dispersion term, so can put a state that dispersion binds, as it does a large adsorbed molecule, far too high. The methods' agreement is therefore also counted without it. "], "members": [{"member": "strained by −3.0% in its plane", "r²SCAN+rVV10": -0.03, "rev-vdW-DF2": -0.04, "RPBE": -0.03}, {"member": "strained by −1.5% in its plane", "r²SCAN+rVV10": -0.01, "rev-vdW-DF2": -0.02, "RPBE": -0.02}, {"member": "none", "note": "Its own record lists a doubt.", "r²SCAN+rVV10": 0.02, "rev-vdW-DF2": 0.0, "RPBE": 0.0}, {"member": "strained by +1.5% in its plane", "note": "Its own record lists a doubt.", "r²SCAN+rVV10": 0.03, "HSE06-D3(BJ)": 0.05, "rev-vdW-DF2": 0.02, "RPBE": 0.03}], "agreement": {"margin": 0.03, "all methods but RPBE": {"on_each_member's_sign": {"agree": 0, "disagree": 0, "too_close_to_tell": 4}, "on_each_pair's_order": {"agree": 3, "disagree": 0, "too_close_to_tell": 3}}, "all methods": {"on_each_member's_sign": {"agree": 0, "disagree": 0, "too_close_to_tell": 4}, "on_each_pair's_order": {"agree": 2, "disagree": 0, "too_close_to_tell": 4}}, "rev-vdW-DF2 against r²SCAN+rVV10": {"on_each_member's_sign": {"agree": 0, "disagree": 0, "too_close_to_tell": 4}, "on_each_pair's_order": {"agree": 3, "disagree": 0, "too_close_to_tell": 3}, "mean_difference": -0.0125, "mean_absolute_difference_as_percent_of_the_mean_size": null, "mean_absolute_difference_in_changes_between_members_as_percent_of_their_mean_size": 14.3}, "RPBE against r²SCAN+rVV10": {"on_each_member's_sign": {"agree": 0, "disagree": 0, "too_close_to_tell": 4}, "on_each_pair's_order": {"agree": 2, "disagree": 0, "too_close_to_tell": 4}, "mean_difference": -0.0075, "mean_absolute_difference_as_percent_of_the_mean_size": null, "mean_absolute_difference_in_changes_between_members_as_percent_of_their_mean_size": 33.3}}}, {"quantity": "the segregation energy from a deep layer to a bare top site, whose covering atom goes to the gas as half a molecule, in eV", "methods_and_checks": ["Plane-wave PAW DFT on slabs in VASP 6.6.1, with no zero-point terms. The structures were relaxed with r²SCAN+rVV10, and any other method is a single point on those. This sort of step missed our check against measurements. Against 6 measured segregation enthalpies on Si(001) and Ge(001), r²SCAN+rVV10 was off by 0.29 eV on average (53% of their mean size), and too low in 4. On the same structures the error was 0.30 eV (53%) in HSE06-D3(BJ), 0.26 eV (47%) in rev-vdW-DF2, 0.28 eV (51%) in RPBE. Of 9 differences over 0.3 eV between those cases, r²SCAN+rVV10 had the right sign in 8, and was off by 0.39 eV (72%) on average. The references are all one laboratory's, from growth that may not have reached equilibrium, and no compound was checked. These checks, and any counts of repeated searches, are from calculations in our DFT code, another code. On our DFT code's structures for 81 cases, VASP's barriers and energies differed from that code's by a mean 0.016 eV in r²SCAN+rVV10 (1.4% of their mean size), by 0.009 eV or less in HSE06-D3(BJ) and RPBE (under 1%), and by 0.031 eV in rev-vdW-DF2 (3%). In the 38 quickest of 64 cases that were repeated whole, r²SCAN+rVV10's values differed by a median 0.013 eV (1%). But three of those searches ended with another path or site, and had values up to fourfold, or 1.5 eV, apart. RPBE has no dispersion term, so can put a state that dispersion binds, as it does a large adsorbed molecule, far too high. The methods' agreement is therefore also counted without it. "], "members": [{"member": "strained by −3.0% in its plane", "r²SCAN+rVV10": -0.1, "HSE06-D3(BJ)": -0.35, "rev-vdW-DF2": -0.07, "RPBE": -0.09}, {"member": "strained by −1.5% in its plane", "r²SCAN+rVV10": -0.2, "HSE06-D3(BJ)": -0.44, "rev-vdW-DF2": -0.18, "RPBE": -0.22}, {"member": "none", "note": "Its own record lists a doubt.", "r²SCAN+rVV10": -0.23, "HSE06-D3(BJ)": -0.44, "rev-vdW-DF2": -0.22, "RPBE": -0.29}, {"member": "strained by +1.5% in its plane", "note": "Its own record lists a doubt.", "r²SCAN+rVV10": -0.19, "HSE06-D3(BJ)": -0.4, "rev-vdW-DF2": -0.18, "RPBE": -0.26}], "agreement": {"margin": 0.03, "all methods but RPBE": {"on_each_member's_sign": {"agree": 4, "disagree": 0}, "on_each_pair's_order": {"agree": 4, "disagree": 0, "too_close_to_tell": 2}}, "all methods": {"on_each_member's_sign": {"agree": 4, "disagree": 0}, "on_each_pair's_order": {"agree": 3, "disagree": 1, "too_close_to_tell": 2}}, "HSE06-D3(BJ) against r²SCAN+rVV10": {"on_each_member's_sign": {"agree": 4, "disagree": 0}, "on_each_pair's_order": {"agree": 4, "disagree": 0, "too_close_to_tell": 2}, "mean_difference": -0.227, "mean_absolute_difference_as_percent_of_the_mean_size": 126.4, "mean_absolute_difference_in_changes_between_members_as_percent_of_their_mean_size": 37.5}, "rev-vdW-DF2 against r²SCAN+rVV10": {"on_each_member's_sign": {"agree": 4, "disagree": 0}, "on_each_pair's_order": {"agree": 4, "disagree": 0, "too_close_to_tell": 2}, "mean_difference": 0.0175, "mean_absolute_difference_as_percent_of_the_mean_size": 9.7, "mean_absolute_difference_in_changes_between_members_as_percent_of_their_mean_size": 17.5}, "RPBE against r²SCAN+rVV10": {"on_each_member's_sign": {"agree": 4, "disagree": 0}, "on_each_pair's_order": {"agree": 3, "disagree": 0, "too_close_to_tell": 3}, "mean_difference": -0.035, "mean_absolute_difference_as_percent_of_the_mean_size": 22.2, "mean_absolute_difference_in_changes_between_members_as_percent_of_their_mean_size": 70.0}}}]}